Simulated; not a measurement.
{"formula": "ZrMn2Ni9", "space_group": "P4/mmm", "property": "magnetic ground state among collinear orders", "method": {"name": "r²SCAN", "program": "dft", "known_error": "On metals of V to Ni other than oxides and halides in our tests, it told rightly whether a magnet has a net moment or is an antiferromagnet in 82 of 96, made strong magnets' net moments 14% too large on average, and gave moments to 13 of 22 that have no magnetic order. Its competing phases and elements may have used any of our builds. Put on one zero, their energies agreed within 0.13 meV per atom in nine of ten, but about one magnetic run in fifty ended in another state."}, "notes": ["The moments are spins alone, and a site's is that within a sphere whose radius is about 0.4 of its atom's shortest bond.", "A label such as Ni1 counts that element's sites, in the structure's order.", "Moments that are too large can reverse the polarisation's sign, as they do in iron.", "In our tests r²SCAN made most magnetic metals' net moments too large, a few by over half. A weak moment can be several times too large, and even a large one may not be real."], "caution": "Some of these results are doubtful; see the notes after them.", "values": {"magnetic_order": "ferromagnetic", "kind_of_order_is_decided_in_this_method": true, "net_moment_μB_per_formula_unit": 11.23, "magnetisation_T": 0.93, "site_moments_μB": {"Zr": -0.1, "Mn": 3.62, "Ni1": 0.04, "Ni2": 0.79, "Ni3": 0.7, "Ni4": 0.41}, "spin_polarisation_at_fermi_level_percent": -10, "list_of_orders": [{"order": "parallel spins", "energy_meV_per_magnetic_atom": 0}, {"order": "spins opposed in none of the Mn–Mn pairs at 3.43 Å, none at 3.62 Å and all at 7.34 Å", "energy_meV_per_magnetic_atom": 3.9}, {"order": "spins opposed in none of the Mn–Mn pairs at 3.43 Å, 1/4 at 3.62 Å and none at 7.34 Å", "energy_meV_per_magnetic_atom": 60}, {"order": "spins opposed in all of the Mn–Mn pairs at 3.43 Å, none at 3.62 Å and none at 7.34 Å", "energy_meV_per_magnetic_atom": 74}]}, "structure": {"cell": {"a": 3.622, "c": 10.771}, "sites": [["Zr", "1a", 0, 0, 0], ["Mn", "2g", 0, 0, 0.3406], ["Ni", "1c", 0.5, 0.5, 0], ["Ni", "2e", 0, 0.5, 0.5], ["Ni", "2h", 0.5, 0.5, 0.3375], ["Ni", "4i", 0, 0.5, 0.1776]], "relaxed_in": "r²SCAN", "starting_structure": "a calculated one from the Alexandria database"}, "ground_state": {"method": "r²SCAN", "program": "dft", "energy_above_hull_meV_per_atom": 37}, "notes_on_the_results": {"notes": ["By their coarse meshes of k-points, the list's energies can be several meV off.", "The polarisation is averaged over about 0.1 eV, and is negative since it favours the minority spin.", "This is the lowest state found from 14 collinear starts. The list's distances and energies, per magnetic atom, are from rougher runs with fewer k-points, on the structure relaxed from parallel spins. With the two compared states relaxed and with the full k-points, the best other state lies 4.8 meV per magnetic atom higher. The list leaves out further states, from +77 up. The atoms that count as magnetic here are all of the Mn and 4/9 of the Ni."]}}